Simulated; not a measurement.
{"material": "amorphous SiO₂/largely crystalline HfO₂ with an oxide layer of Ti, at 3.6×10¹⁴ cations/cm²", "family": "thinner and thicker dipole layers between amorphous silica and largely crystalline hafnia", "design": {"dopant": "Ti", "codopant": null, "share": 50, "cations": 4}, "added_cations_1e14_per_cm2": {"Ti": 3.63}, "method": "Learned potentials made this structure. NEP89 quenched the two films, and PET-MAD relaxed them, and then, with every mass set to 25 u, melted the middle of the stack at 5000 K, held it at 3200 K for 4.5 ps, cooled it to 1400 K in 9 ps and then to 100 K, and relaxed it. r²SCAN at 500 eV (PAW, Γ point, dipole correction) then relaxed it for up to 12 steps, towards 0.12 eV/Å. Atoms tagged 0 stayed where the potentials put them, and those tagged 2 moved as one body. The undoped stacks' and crystalline oxides' values were calculated beforehand in the DFT code, with the same PAW files. A threshold shift is the vacuum step of a blank, which is the same stack with a layer of HfO₂, less this stack's. The blank's layer has as many cations as this one. What HSE06 adds to the blank is taken from a blank with eight. No cell was tested for whether bonds still join the silica to the hafnia.", "check_against_measurements": "At this dose the method failed its check. With La, Al and Y, mean shifts from the blank were 0.165 V off, where predicting no shift gives 0.166, though the three came out in the measured order. From the stack with no layer, which wasn't the check's zero, they were 0.05 V off. The measured values were interpolated or scaled from other doses, and the other elements and quantities are unchecked at this one. Measured with Ti alone, in other stacks: about +0.25 V for 1 nm of its oxide (Maeng et al., Applied Physics Letters 96, 082905, 2010).", "limits": "There is no silicon channel, gate metal or fixed charge, and the layer was put at the interface by hand. The potentials have no explicit long-range electrostatics. PET-MAD's energies favour large dipoles more than r²SCAN's do, so it probably exaggerates differences between layers. The slab's free faces can set its gap. The melt's height is fixed by an assumed volume for each oxide, which the added thickness mostly repeats.", "note": "This is one small glass. Its step scatters from glass to glass by 0.6 to 1.2 V, depending on the layer, so only the mean of many is a prediction. A state's shares are as the DFT code divides it among the atoms, and another division would give other shares.", "zero_of_the_shifts": "The blank only adds HfO₂ to HfO₂, which should shift nothing, yet its vacuum step lies 0.21 ± 0.05 V from that of the stack with no layer, for an unknown cause. So the zero of these shifts is unsure by about that much, and those from the blank were mostly more negative than the measured ones. This layer's mean shift is negative from the blank and positive from the stack with no layer, so the calculation doesn't show which way it moves a threshold.", "threshold_shift_of_all_cells_V": {"mean": -0.083, "standard_error": 0.065, "cells": 126, "mean_from_the_stack_with_no_layer": 0.122}, "r2SCAN": {"vacuum_step_hafnia_less_silica_eV": -1.451, "slab_gap_eV": 3.178, "highest_filled_state_shares": {"O": 0.95, "Si": 0.0, "Hf": 0.03, "Ti": 0.01}, "lowest_empty_state_shares": {"O": 0.2, "Si": 0.0, "Hf": 0.04, "Ti": 0.75}, "threshold_shift_V": 0.222, "largest_force_left_eV_per_angstrom": 0.204, "dopants": {"Ti": {"effective_coordination_number": 4.29, "oxygen_bond_angstrom": 1.859, "share_of_its_oxygens_on_Si": 0.16, "share_of_its_oxygens_on_Hf": 0.84}}, "Si_O_Si_bridges": 44, "oxygens_on_one_Si": 9, "O_O_bonds": 0}, "structure_from_the_learned_potentials": {"cell_angstrom": [10.5, 10.5, 28.0], "elements": "O Si Si O O O Si O O O O Si O Si Si O Si Si O O O Si Si O O O O O O O O O Si O O O Si Si O O O Si O O O O Si O Si O Si O O O O Si O O Si Si O O Si Si O O Si O Si O O O Hf O O Hf O O Hf O O O Hf Hf Hf O O Hf O O Hf O O Hf O O O Hf O O O O O O Hf Hf O O O O O O O O O O O Hf Hf O O O O O O Hf Hf O O Hf O O Hf Hf Hf O O O O Hf O Hf Hf Hf O Ti O O O O Ti O Ti O O Ti", "tags": "110111100111101011111011101101111001010000000011000001100111110010010000122122112221122122111222111111122111211212221221112122122211222221111221111111111111", "positions_angstrom": [[2.295, 1.088, 11.866], [1.827, 8.211, 9.626], [0.545, 3.571, 9.02], [8.176, 2.945, 14.476], [10.252, 4.371, 10.194], [7.3, 2.455, 12.17], [2.831, 2.17, 10.759], [4.433, 6.752, 5.433], [5.133, 9.379, 5.929], [8.564, 9.85, 10.787], [4.854, 5.472, 9.659], [9.498, 5.567, 10.993], [8.78, 0.552, 13.238], [8.955, 9.348, 7.069], [5.614, 8.835, 12.029], [5.259, 4.156, 5.489], [1.376, 5.897, 14.65], [8.502, 9.664, 12.401], [4.55, 9.212, 13.172], [1.659, 2.67, 9.749], [8.25, 5.216, 12.004], [8.358, 6.497, 8.323], [0.385, 7.78, 12.441], [5.623, 4.676, 13.245], [3.442, 3.321, 11.695], [4.256, 7.725, 7.87], [8.901, 6.56, 9.835], [0.058, 6.216, 11.982], [6.817, 6.023, 8.247], [6.406, 1.416, 10.042], [1.208, 7.282, 13.815], [6.987, 9.317, 12.756], [5.21, 0.444, 9.672], [9.848, 2.943, 8.045], [9.446, 10.3, 8.283], [5.873, 7.229, 11.915], [4.066, 5.213, 5.867], [1.603, 10.223, 11.319], [5.896, 3.523, 7.899], [5.955, 1.586, 5.974], [10.474, 4.151, 5.756], [6.244, 3.152, 6.353], [1.408, 8.662, 8.106], [2.59, 8.597, 5.866], [10.284, 9.016, 6.144], [8.441, 7.936, 7.643], [7.456, 2.462, 10.582], [0.435, 0.288, 10.358], [6.064, 0.06, 6.587], [7.864, 3.404, 6.167], [1.165, 8.214, 6.573], [2.559, 4.74, 5.419], [1.379, 4.453, 7.922], [8.882, 1.839, 10.107], [3.88, 1.349, 9.845], [1.242, 4.994, 6.371], [0.971, 6.608, 6.402], [2.579, 6.765, 9.533], [7.637, 1.723, 13.577], [9.428, 0.327, 9.825], [2.666, 9.415, 10.348], [7.106, 3.963, 10.022], [9.262, 3.897, 6.831], [3.867, 6.323, 8.66], [0.68, 8.154, 10.781], [5.434, 0.229, 8.087], [4.122, 8.143, 6.272], [1.136, 9.535, 12.743], [6.134, 4.733, 8.96], [9.126, 5.378, 7.473], [7.634, 10.082, 6.43], [3.843, 5.244, 7.466], [3.923, 3.837, 13.541], [5.578, 7.739, 20.764], [5.576, 10.462, 20.571], [0.468, 2.378, 17.056], [9.077, 7.738, 20.763], [7.329, 5.252, 22.525], [8.825, 4.682, 15.091], [4.462, 3.522, 17.948], [9.08, 10.462, 20.571], [0.327, 2.812, 22.575], [9.077, 3.96, 22.152], [9.077, 4.896, 18.423], [4.958, 10.221, 14.864], [3.826, 5.253, 22.526], [9.075, 2.488, 20.763], [5.704, 4.917, 18.505], [3.826, 8.061, 22.578], [7.327, 2.811, 22.581], [8.968, 10.183, 18.535], [7.355, 3.92, 18.44], [1.387, 6.17, 16.32], [9.079, 9.209, 22.154], [0.328, 8.061, 22.577], [0.328, 0.003, 22.528], [10.255, 1.23, 18.556], [1.864, 5.115, 18.295], [2.756, 5.216, 14.206], [9.405, 8.398, 12.831], [7.07, 9.045, 18.507], [0.625, 9.184, 15.597], [0.415, 9.224, 18.59], [0.326, 5.253, 22.526], [2.078, 3.959, 22.152], [7.305, 7.555, 17.162], [3.873, 1.02, 19.024], [8.938, 8.842, 16.949], [7.327, 0.002, 22.528], [3.682, 6.256, 18.775], [8.976, 6.252, 16.799], [9.079, 5.212, 20.568], [2.108, 3.581, 16.973], [2.078, 10.462, 20.571], [5.578, 5.213, 20.57], [5.578, 2.488, 20.765], [6.314, 1.028, 14.21], [5.578, 3.959, 22.152], [7.327, 6.624, 21.052], [4.232, 8.996, 18.755], [5.444, 8.728, 16.312], [0.367, 6.466, 18.786], [2.078, 2.487, 20.763], [3.019, 0.038, 14.889], [3.828, 2.812, 22.578], [3.827, 1.372, 21.054], [5.665, 0.055, 18.45], [7.328, 8.061, 22.579], [2.076, 5.213, 20.569], [2.078, 9.209, 22.153], [0.361, 3.889, 18.787], [5.579, 6.349, 17.076], [0.326, 6.623, 21.051], [5.578, 9.209, 22.154], [0.326, 1.373, 21.052], [2.077, 7.739, 20.761], [3.827, 0.003, 22.529], [2.145, 1.033, 17.261], [7.512, 6.181, 14.546], [2.358, 10.028, 18.51], [9.411, 3.685, 16.744], [7.326, 1.373, 21.054], [3.827, 6.624, 21.052], [0.271, 7.86, 17.051], [7.435, 6.45, 18.902], [3.683, 2.259, 16.88], [2.453, 8.323, 17.227], [0.105, 4.925, 14.418], [7.386, 1.032, 18.904], [3.955, 2.692, 15.15], [4.149, 7.721, 17.484], [0.442, 1.459, 15.258], [6.81, 5.947, 12.865], [5.353, 9.604, 10.603], [5.025, 0.864, 16.725], [1.254, 10.46, 14.587]]}, "structure_after_r2SCAN": {"cell_angstrom": [10.5, 10.5, 28.0], "elements": "O Si Si O O O Si O O O O Si O Si Si O Si Si O O O Si Si O O O O O O O O O Si O O O Si Si O O O Si O O O O Si O Si O Si O O O O Si O O Si Si O O Si Si O O Si O Si O O O Hf O O Hf O O Hf O O O Hf Hf Hf O O Hf O O Hf O O Hf O O O Hf O O O O O O Hf Hf O O O O O O O O O O O Hf Hf O O O O O O Hf Hf O O Hf O O Hf Hf Hf O O O O Hf O Hf Hf Hf O Ti O O O O Ti O Ti O O Ti", "tags": "110111100111101011111011101101111001010000000011000001100111110010010000122122112221122122111222111111122111211212221221112122122211222221111221111111111111", "positions_angstrom": [[2.218, 1.005, 11.799], [1.83, 8.206, 9.591], [0.545, 3.571, 9.02], [8.008, 2.983, 14.455], [10.297, 4.353, 10.227], [7.731, 2.64, 12.021], [2.781, 2.085, 10.7], [4.433, 6.752, 5.433], [5.133, 9.379, 5.929], [8.414, 9.907, 10.794], [4.843, 5.46, 9.657], [9.637, 5.603, 10.99], [8.686, 0.543, 13.267], [8.955, 9.348, 7.069], [5.6, 8.756, 11.836], [5.259, 4.156, 5.489], [1.45, 5.798, 14.301], [8.387, 9.697, 12.405], [4.45, 8.922, 12.92], [1.61, 2.618, 9.723], [8.546, 5.26, 12.184], [8.358, 6.497, 8.323], [0.346, 7.91, 12.418], [5.822, 4.752, 12.92], [3.484, 3.222, 11.564], [4.256, 7.725, 7.87], [8.912, 6.53, 9.852], [0.287, 6.36, 11.816], [6.817, 6.023, 8.247], [6.149, 1.618, 10.238], [0.889, 7.319, 13.956], [6.861, 9.299, 12.8], [5.164, 0.507, 9.647], [9.848, 2.943, 8.045], [9.446, 10.3, 8.283], [6.102, 7.248, 11.53], [4.066, 5.213, 5.867], [1.508, 10.147, 11.195], [5.896, 3.523, 7.899], [5.955, 1.586, 5.974], [10.474, 4.151, 5.756], [6.244, 3.152, 6.353], [1.408, 8.662, 8.106], [2.59, 8.597, 5.866], [10.284, 9.016, 6.144], [8.441, 7.936, 7.643], [7.427, 2.522, 10.484], [0.292, 0.379, 10.416], [6.064, 0.06, 6.587], [7.864, 3.404, 6.167], [1.165, 8.214, 6.573], [2.559, 4.74, 5.419], [1.379, 4.453, 7.922], [8.672, 1.785, 9.801], [3.747, 1.255, 9.719], [1.242, 4.994, 6.371], [0.971, 6.608, 6.402], [2.565, 6.755, 9.537], [7.632, 1.839, 13.407], [9.324, 0.318, 9.796], [2.671, 9.42, 10.273], [7.159, 4.058, 10.008], [9.262, 3.897, 6.831], [3.867, 6.323, 8.66], [0.615, 8.357, 10.691], [5.434, 0.229, 8.087], [4.122, 8.143, 6.272], [1.154, 9.461, 12.67], [6.134, 4.733, 8.96], [9.126, 5.378, 7.473], [7.634, 10.082, 6.43], [3.843, 5.244, 7.466], [4.081, 3.977, 13.265], [5.761, 7.719, 20.15], [5.76, 10.443, 19.956], [0.661, 2.408, 16.611], [9.26, 7.719, 20.148], [7.512, 5.233, 21.911], [8.97, 4.711, 14.604], [4.554, 3.538, 17.647], [9.263, 10.442, 19.956], [0.51, 2.792, 21.961], [9.26, 3.94, 21.538], [9.278, 4.896, 17.85], [5.138, 10.228, 14.379], [4.01, 5.234, 21.911], [9.258, 2.468, 20.148], [5.908, 4.907, 17.916], [4.01, 8.041, 21.963], [7.51, 2.791, 21.966], [9.167, 10.089, 17.931], [7.54, 3.905, 17.773], [1.584, 5.997, 15.933], [9.262, 9.189, 21.54], [0.511, 8.041, 21.962], [0.511, -0.016, 21.913], [10.523, 1.14, 18.064], [2.063, 5.076, 17.81], [2.876, 5.456, 13.658], [9.312, 8.414, 12.739], [7.315, 8.973, 17.898], [0.86, 9.58, 15.368], [0.578, 9.104, 18.012], [0.509, 5.234, 21.911], [2.261, 3.939, 21.537], [7.502, 7.474, 16.468], [4.051, 1.004, 18.384], [9.134, 8.765, 16.288], [7.51, -0.018, 21.913], [3.865, 6.278, 18.228], [9.221, 6.201, 16.182], [9.262, 5.193, 19.953], [2.315, 3.525, 16.545], [2.261, 10.442, 19.956], [5.761, 5.193, 19.955], [5.761, 2.468, 20.15], [6.154, 1.234, 13.591], [5.761, 3.94, 21.538], [7.51, 6.604, 20.437], [4.331, 8.98, 18.21], [5.644, 8.783, 15.872], [0.524, 6.434, 18.216], [2.261, 2.468, 20.148], [3.305, 0.303, 14.38], [4.011, 2.792, 21.964], [4.01, 1.353, 20.439], [5.875, -0.068, 17.839], [7.511, 8.041, 21.965], [2.26, 5.193, 19.954], [2.261, 9.189, 21.538], [0.527, 3.846, 18.288], [5.701, 6.33, 16.483], [0.51, 6.603, 20.437], [5.761, 9.19, 21.54], [0.509, 1.353, 20.438], [2.26, 7.72, 20.146], [4.01, -0.017, 21.914], [2.32, 1.011, 16.661], [7.517, 6.4, 14.384], [2.467, 9.984, 17.892], [9.678, 3.726, 16.201], [7.51, 1.354, 20.439], [4.01, 6.604, 20.437], [0.492, 7.844, 16.355], [7.628, 6.413, 18.261], [3.893, 2.243, 16.538], [2.646, 8.276, 16.569], [0.3, 4.732, 13.956], [7.582, 0.958, 18.287], [4.212, 2.952, 14.876], [4.324, 7.689, 16.936], [0.644, 1.759, 14.69], [6.942, 6.089, 12.687], [5.408, 9.644, 10.496], [5.288, 0.892, 16.176], [1.507, 10.748, 14.259]]}, "run_times": ["melt and quench of 2 cells with the learned potential PET-MAD, 64 runs (156 atoms): 2,020 to 5,730 s each on 4 vCPUs (AMD EPYC, Intel Xeon).", "r²SCAN relaxation, 128 runs (156 atoms): 102 to 724 s each on 16 vCPUs (AMD EPYC, Intel Xeon).", "HSE06 single point, 4 runs (156 atoms): 364 to 575 s each on 16 vCPUs (AMD EPYC)."]}